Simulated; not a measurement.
{"material": "amorphous Hf₅₀Zr₃₄Al₁₆ oxynitride with 23% N", "nominal_atomic_percent": {"Al": 5.88, "Hf": 18.37, "N": 14.55, "O": 48.71, "Zr": 12.49}, "how_its_cells_were_made": "The learned potential PET-MAD-S 1.6 cooled 6 melts of about 98 atoms (starting temperature 4200 to 4400 K) at 92 to 290 K/ps, with its pressure corrected to DFT's, to 45% of their starting temperature, and then to 300 K in a few ps. VASP, in r²SCAN+rVV10 without spin, then relaxed each glass's atoms and volume at 0 K. Springs kept the hot anions from pairing. So fast a quench leaves more disorder than a real glass has, and the composition may really crystallise or unmix.", "cell": "Number 2 of 6. One cell's values scatter about the glass's.", "atoms_in_the_cell": {"Al": 6, "Hf": 18, "N": 14, "O": 48, "Zr": 12}, "structure": {"method": "A learned potential's quench, last relaxed in r²SCAN+rVV10 by our DFT code.", "cubic_cell_side_angstrom": 10.676, "positions_angstrom": {"Al": [[3.87, 7.66, 6.26], [6.98, 3.89, 9.61], [8.15, 4.64, 5.86], [6.33, 9.69, 5.73], [7.22, 6.96, 7.45], [2.98, 2.01, 5.43]], "Hf": [[5.5, 1.07, 3.08], [6.7, 4.12, 2.44], [0.11, 0.62, 10.61], [3.75, 1.59, 10.35], [5.57, 1.88, 7.48], [7.41, 8.67, 0.98], [0.53, 3.72, 5.0], [5.53, 9.24, 8.55], [9.18, 5.92, 9.86], [8.72, 2.24, 7.92], [1.61, 1.9, 8.17], [1.56, 4.84, 10.65], [3.48, 3.93, 2.39], [9.03, 9.18, 8.28], [6.91, 1.09, 0.23], [1.93, 7.88, 8.65], [3.93, 9.19, 0.89], [5.59, 7.54, 3.16]], "N": [[5.55, 7.84, 0.88], [6.92, 2.02, 9.01], [2.01, 0.79, 9.82], [7.19, 8.77, 7.06], [3.48, 8.07, 2.67], [10.2, 9.48, 9.96], [3.7, 8.48, 7.89], [0.42, 8.7, 7.44], [0.6, 5.63, 4.73], [10.0, 2.79, 3.56], [4.88, 10.53, 10.12], [9.01, 6.95, 8.08], [7.57, 8.04, 2.95], [5.06, 8.54, 4.98]], "O": [[3.54, 5.24, 4.02], [9.49, 3.43, 6.23], [4.17, 5.91, 6.51], [7.25, 3.81, 4.61], [2.02, 3.38, 6.44], [10.42, 1.84, 8.9], [8.81, 6.15, 5.35], [6.0, 7.22, 8.77], [8.91, 1.27, 0.58], [9.34, 0.22, 7.11], [0.28, 7.35, 2.57], [6.75, 5.38, 6.66], [10.25, 4.44, 0.23], [3.73, 2.32, 8.46], [5.43, 0.01, 7.04], [6.61, 10.4, 1.76], [7.41, 2.13, 2.76], [2.31, 8.5, 10.64], [0.59, 6.63, 10.07], [5.24, 1.98, 1.17], [1.79, 0.9, 6.41], [8.54, 5.0, 2.45], [5.31, 4.36, 9.0], [2.1, 2.59, 3.89], [1.5, 10.31, 4.22], [1.66, 6.22, 7.49], [5.02, 4.9, 1.42], [0.54, 2.16, 1.34], [1.62, 3.84, 8.91], [9.02, 7.4, 0.62], [5.05, 3.14, 3.51], [4.11, 0.83, 4.67], [2.42, 7.93, 5.21], [0.54, 10.21, 1.68], [7.47, 9.74, 9.79], [7.29, 2.12, 6.44], [6.8, 0.28, 4.54], [7.21, 5.58, 10.37], [3.2, 5.85, 9.65], [10.12, 8.3, 4.99], [2.06, 5.32, 1.89], [2.87, 3.27, 0.6], [7.39, 3.29, 0.6], [4.46, 3.08, 6.16], [8.54, 4.13, 8.71], [3.86, 0.0, 2.28], [9.77, 0.41, 4.39], [6.1, 5.75, 3.66]], "Zr": [[0.2, 10.01, 5.82], [5.22, 6.08, 10.29], [5.25, 4.7, 5.2], [8.29, 1.82, 4.59], [3.24, 4.64, 7.87], [0.6, 1.09, 3.09], [3.34, 9.57, 4.1], [0.33, 8.33, 0.74], [9.15, 6.84, 3.44], [9.39, 3.13, 1.56], [10.58, 6.9, 6.42], [2.01, 6.64, 3.56]]}}, "density": {"method": "The volume that VASP's r²SCAN+rVV10 gave after the learned potential's quench.", "known_error": "It was 4% from the measured density (root mean square) in 45 oxide glasses and dense films.", "g_per_cm3": 7.41}, "thermal_conductivity": {"method": "Calculated by the harmonic theory of Allen and Feldman, in r²SCAN+rVV10 without spin, by our plane-wave PAW DFT code. That relaxed the cell's atoms again at its volume, to 0.003 eV/Å, and found its force constants by perturbation theory, at 500 eV and Γ. They were interpolated to 4×4×4 wavevectors, with the long-ranged forces of the Born charges. A mode's diffusivity sums its couplings to the others by the heat flux, and we gave that sum's delta function a Gaussian's standard deviation of 1.2 meV, which is four spacings of the lower half of the modes. The modes have Bose–Einstein statistics, and the structure is frozen at every temperature. Anharmonicity, the long free paths of sound waves, any electrons' heat and a film's interfaces are left out.", "known_error": "It usually reads low, and it failed its check on films. For about 55 bulk oxide glasses at room temperature, it gave a median 0.8 of the measured value, and 0.65 to 1.1 for eight in ten. About a quarter of those were measured as diffusivities, which we multiplied by our own heat capacities. For 19 oxide and nitride films the median was 0.8 too, but that range was 0.5 to 1.6, and it predicted the changes between one laboratory's films no better than assuming none. In–Zn and In–Ga–Zn oxides read 0.45 to 0.75, and no oxide of Hf or Zr could be checked. Other temperatures are nearly unchecked, and the cold values can be much lower still, as Si₃N₄'s was at 100 K.", "at_300_k_w_per_m_k": 0.836, "along_x_y_and_z_at_300_k_w_per_m_k": [0.857, 0.835, 0.815], "by_temperature_w_per_m_k": {"100 K": 0.396, "150 K": 0.557, "200 K": 0.68, "250 K": 0.77, "300 K": 0.836, "400 K": 0.919, "500 K": 0.965, "600 K": 0.993}}, "dielectric_response": {"method": "Perturbation theory in r²SCAN+rVV10 by our DFT code, on a shifted 2×2×2 mesh, with the ions' part from the harmonic modes at Γ. One soft mode can dominate that part in a cell.", "known_error": "These weren't themselves checked against measurements. In 356 oxide cells both constants were a median 2% above those of a method in VASP, whose static constant erred by about 25% against measured oxides. That one was 1.6 to 1.8 times too high for five of nine films with much La or Zr, and only 0.4 to 0.6 of the four highest measured constants, those of Nb₂O₅, SrTa₂O₆, LaLuO₃ and a bismuth borate.", "electronic_dielectric_constant": 4.99, "static_dielectric_constant": 21.0, "mean_born_charges_e": {"Al": 2.95, "Hf": 4.84, "N": -3.15, "O": -2.55, "Zr": 5.16}}, "notes_on_the_results": {"remarks": ["1 of the 6 melts showed Bragg peaks at first, and ended amorphous only when cooled again, faster."]}, "run_times": ["r²SCAN+rVV10 relaxation, perturbation theory with a field and Allen–Feldman sums in our DFT code (98 atoms): 646 s on 16 vCPUs (AMD EPYC)."]}